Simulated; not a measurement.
{"formula": "LaY3S6", "space_group": "P2_1/m", "property": "vacancy", "of": {"defect": "S vacancy", "site": ["S", "2e", 0.8031, 0.25, 0.2514], "charge": 0}, "method": {"name": "r²SCAN supercell, relaxed in a fixed cell", "program": "dft", "known_error": "In 25 pure metals the vacancy's energy was 0.3 eV from the measured one on average and up to 1.1 eV off, and five vacancies other than O's in compounds with a gap were 0.2 to 1.1 eV too low; no alloy or metallic compound was checked, and of magnetic compounds only two oxides, whose O vacancies were 0.3 and 0.9 eV too high."}, "notes": ["It is in a supercell of 60 atoms that repeats every 11.1 Å.", "In the compound the chemical potential of S is at most its element's, and wherever it is lower, the vacancy costs less by as much.", "This functional tends to spread electrons that may really be localised, with a distortion and a deep level, and no starting structure was made to localise a single one.", "Only the neutral defect was calculated, though in a crystal with a gap a charged one may cost less.", "An element's sites are numbered in the order in which the structure lists them.", "The remaining notes are on the crystal's structure and ground state.", "The gap in r²SCAN is typically 20 to 30% too narrow, by our tests."], "caution": "Some of these results are doubtful; see the notes after them.", "structure": {"cell": {"a": 11.122, "b": 4.021, "c": 11.392, "beta": 108.75}, "sites": [["La", "2e", 0.0506, 0.25, 0.1949], ["Y", "2e", 0.1614, 0.25, 0.5876], ["Y", "2e", 0.4439, 0.25, 0.333], ["Y", "2e", 0.6794, 0.25, 0.0016], ["S", "2e", 0.1196, 0.25, 0.9628], ["S", "2e", 0.3938, 0.25, 0.5571], ["S", "2e", 0.4776, 0.25, 0.1109], ["S", "2e", 0.7315, 0.25, 0.7709], ["S", "2e", 0.8031, 0.25, 0.2514], ["S", "2e", 0.9179, 0.25, 0.5925]], "relaxed_in": "r²SCAN", "starting_structure": "a calculated one from the Materials Project"}, "values": {"formation_energy_with_its_atom_put_in_its_element_eV": 3.27, "the_same_with_no_atom_moved_eV": 4.41, "element_as": "orthorhombic S₈ (space group Fddd)", "change_of_net_moment_muB": 0.0}, "ground_state": {"method": "r²SCAN", "program": "dft", "energy_above_hull_meV_per_atom": 0, "magnetic_order": "none"}, "notes_on_the_results": {"notes": ["Of the sites that DFT relaxed, the cheapest is S5.", "Relaxing moves the nearest atoms: 3 Y by 0.05 Å inwards; 1 La by 0.37 Å outwards. The distances that shorten by 0.4 Å or more, to under 3.6 Å, are 2 S–Y from 4.81 to 2.80 Å. One further S atom moves by 2.4 Å.", "The crystal's gap in r²SCAN is 1.42 eV, and the vacancy leaves 2.0 electrons in the conduction band or near it. Electrons or holes crowd the band of so small a cell, and an estimate of that, 0.56 eV, has been taken off the energy. Even so, the vacancy's energy can lie 0.5 eV from a lone one's.", "A learned potential (PET-OMat) gave DFT its first guesses. It also pushed the atoms around this vacancy to look for other minima, and the lowest that it reached in that way led DFT to the form that counts. Such a search can miss a still lower one. Also relaxed: S3, at the same energy (its largest move is S's 1.20 Å, its shortest new contact is S–Y at 2.96 Å and its highest filled level lies about 1.9 eV above the valence band); S5 from its first guess, 0.55 eV higher (its largest move is Y's 0.23 Å and its highest filled level lies about 1.7 eV above the valence band); S1, 0.60 eV higher (its largest move is Y's 0.26 Å and its highest filled level lies about 1.8 eV above the valence band); S4, 0.96 eV higher; S6, 1.14 eV higher. A further site was relaxed only with that potential, which can't rule out S2."]}, "run_times": {"this_property": ["The learned potential PET-OMat, relaxations of a supercell with a vacancy (59 atoms, 6 defect positions): 70 s on 16 vCPUs (AMD EPYC).", "r²SCAN relaxation in a fixed cell, 10 runs (6 k-points): from 31 s (60 atoms, 6 steps) to 69 s (59 atoms, spin-polarised, 5 steps) on 16 vCPUs, summing to 7.6 min.", "r²SCAN single point, 22 runs (59 atoms): from 18 s (6 k-points) to 64 s (6 k-points, spin-polarised) on 16 vCPUs (AMD EPYC), summing to 14 min.", "r²SCAN single point, 2 runs (20 atoms): 12 s (18 k-points) and 16 s (36 k-points) on 4 vCPUs (AMD EPYC).", "Together these used 6.2 vCPU-hours.", "Its runs, timed or not, include those on the perfect crystal, but not any shared ones behind its element's energy."]}}